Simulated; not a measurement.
{"formula": "Ca2CuRuO6", "space_group": "P2_1/c", "property": "band gap", "method": {"name": "HSE06, without phonons or spin–orbit coupling", "program": "dft", "known_error": "In our tests on 44 magnetic insulators of 3d metals, HSE06 missed the measured gap, mostly an edge of absorption, by 0.7 eV on average, and was usually too wide."}, "notes": ["The least direct gap is taken within one spin.", "Coordinates of k are in the reciprocal axes of the conventional cell.", "The remaining notes are on the crystal's structure and ground state.", "r²SCAN binds monovalent Cu in oxides too weakly against divalent Cu and the metal, by about 0.1 eV for each Cu atom in our test against measurement. So it makes Cu₂O unstable against CuO and Cu, though the real one is stable.", "r²SCAN can choose the wrong magnetic order, or give one to a crystal that really has none."], "caution": "Some of these results are doubtful; see the notes after them.", "values": {"band_gap_eV": 1.0, "gap_type": "indirect", "valence_top_at": "zone-boundary point k = (0.5, 0, 0)", "conduction_bottom_at": "Γ", "least_direct_gap_eV": 1.29, "least_direct_gap_at": "Γ"}, "structure": {"cell": {"a": 5.322, "b": 5.499, "c": 9.24, "beta": 124.95}, "sites": [["Ca", "4e", 0.2343, 0.0587, 0.7486], ["Cu", "2a", 0, 0, 0], ["Ru", "2d", 0.5, 0, 0.5], ["O", "4e", 0.1582, 0.1977, 0.454], ["O", "4e", 0.2573, 0.7086, 0.451], ["O", "4e", 0.3454, 0.026, 0.2532]], "relaxed_in": "r²SCAN", "starting_structure": "a calculated one from the Alexandria database"}, "ground_state": {"method": "r²SCAN", "program": "dft", "energy_above_hull_meV_per_atom": 31, "band_gap_eV": 0.21, "magnetic_order": "ferrimagnetic"}, "notes_on_the_results": {"notes": ["Both edges belong to the majority spin.", "HSE06 can hold up moments and open a false gap in a compound of a 4d or 5d metal that is really a metal, as many ruthenates and molybdates are.", "The remaining notes are on the crystal's structure and ground state.", "The ground state leaves out spin–orbit coupling, which is strong on Ru, and can change or remove the moments, and with them the order and any gap."]}, "run_times": {"this_property": ["HSE06 single point with band energies (20 atoms, 36 k-points, bands at 8 k-points, spin-polarised): 72 s on 16 vCPUs (AMD EPYC).", "PBEsol+U single point, 6 runs (20 atoms, 12 k-points, spin-polarised): 10 to 14 s each on 4 vCPUs (AMD EPYC), summing to 71 s.", "PBEsol+U search for the lowest filling of the orbitals (20 atoms, 12 k-points, spin-polarised, light settings): 11 s on 4 vCPUs (AMD EPYC).", "HSE06 single point with band energies (20 atoms, 36 k-points, bands at 8 k-points, spin-polarised): 6.8 min on 16 vCPUs (AMD EPYC).", "Together these used 2.2 vCPU-hours."]}}